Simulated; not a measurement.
{"formula": "LaNbVO6", "space_group": "C2", "property": "infrared spectrum", "method": {"name": "r²SCAN+U (U = 1 eV on V), from the harmonic vibrations at Γ and the Born charges, with those charges from Berry phases, and with the electronic permittivity in HSE06", "program": "dft", "known_error": "In our tests of r²SCAN on 200 measured infrared and Raman lines of 41 crystals, half of the frequencies were within 1.6% and nine in ten within 7%, soft ones worst, but no intensity was compared with a measurement; none of those tests was on a magnet."}, "notes": ["In our tests HSE06's electronic permittivity was 5% below the measured one in MnO, and 7 to 25% below PBEsol+U's in four oxides.", "By symmetry, the optical modes are 11A + 13B, seen in both Raman and infrared spectra.", "Only a few kinds of bond are examined in naming a mode's motion, so it may also stretch others.", "The lines are at their harmonic, transverse frequencies, and a negative one is imaginary. Stability away from Γ wasn't calculated. Intensities are areas, averaged over directions and for a mole of the formula as it's written. A relative one has the largest as 100. Brackets give the direction of the field that is absorbed. Only the main shares of the kinetic energy are given.", "The remaining notes are on the crystal's structure and ground state.", "r²SCAN+U can choose the wrong magnetic order, or give one to a crystal that really has none.", "A U can give moments to a compound with one d electron that really has none, as it does the metal SrVO₃, and VO₂, whose ions really pair."], "caution": "Some of these results are doubtful; see the notes after them.", "structure": {"cell": {"a": 5.113, "b": 9.087, "c": 5.185, "beta": 91.37}, "sites": [["La", "2a", 0, 0, 0], ["Nb", "2b", 0, 0.6605, 0.5], ["V", "2b", 0, 0.3352, 0.5], ["O", "4c", 0.125, 0.4973, 0.2874], ["O", "4c", 0.1817, 0.1861, 0.2864], ["O", "4c", 0.1961, 0.8142, 0.2968]], "relaxed_in": "r²SCAN+U (U = 1 eV on V)", "starting_structure": "a calculated one from the Alexandria database"}, "values": {"infrared_active_lines": 24, "strongest_line_cm-1": null, "as_calculated_for_the_unstable_structure": {"strongest_line_cm-1": 389, "its_intensity_km_per_mol": 2127, "total_intensity_km_per_mol": 13279, "highest_polar_longitudinal_frequency_cm-1": 792, "lines": [{"frequency_cm-1": -62, "symmetry": "B (⊥ b)", "relative_intensity": 21, "raman_active": true, "kinetic_energy": "V 44%, Nb 42%"}, {"frequency_cm-1": 105, "symmetry": "B (⊥ b)", "relative_intensity": 34, "raman_active": true, "kinetic_energy": "La 54%, O 37%"}, {"frequency_cm-1": 124, "symmetry": "A (∥ b)", "relative_intensity": 14, "raman_active": true, "kinetic_energy": "La 63%, O 19%"}, {"frequency_cm-1": 124, "symmetry": "B (⊥ b)", "relative_intensity": 11, "raman_active": true, "kinetic_energy": "La 54%, O 28%, Nb 15%"}, {"frequency_cm-1": 188, "symmetry": "A (∥ b)", "relative_intensity": 28, "raman_active": true, "kinetic_energy": "O 89%"}, {"frequency_cm-1": 206, "symmetry": "B (⊥ b)", "relative_intensity": 9, "raman_active": true, "kinetic_energy": "O 88%"}, {"frequency_cm-1": 240, "symmetry": "B (⊥ b)", "relative_intensity": 71, "raman_active": true, "kinetic_energy": "O 58%, Nb 24%, V 16%"}, {"frequency_cm-1": 241, "symmetry": "A (∥ b)", "relative_intensity": 82, "raman_active": true, "kinetic_energy": "O 71%, Nb 26%"}, {"frequency_cm-1": 258, "symmetry": "B (⊥ b)", "relative_intensity": 22, "raman_active": true, "kinetic_energy": "O 73%"}, {"frequency_cm-1": 303, "symmetry": "A (∥ b)", "relative_intensity": 0, "raman_active": true, "kinetic_energy": "O 93%"}, {"frequency_cm-1": 350, "symmetry": "A (∥ b)", "relative_intensity": 16, "raman_active": true, "kinetic_energy": "V 68%, O 18%"}, {"frequency_cm-1": 362, "symmetry": "B (⊥ b)", "relative_intensity": 0, "raman_active": true, "kinetic_energy": "V 49%, Nb 33%, O 18%"}, {"frequency_cm-1": 366, "symmetry": "A (∥ b)", "relative_intensity": 81, "raman_active": true, "kinetic_energy": "O 94%"}, {"frequency_cm-1": 389, "symmetry": "B (⊥ b)", "relative_intensity": 100, "raman_active": true, "kinetic_energy": "O 93%", "motion": "stretches V–O"}, {"frequency_cm-1": 444, "symmetry": "A (∥ b)", "relative_intensity": 2, "raman_active": true, "kinetic_energy": "O 99%", "motion": "stretches V–O"}, {"frequency_cm-1": 444, "symmetry": "B (⊥ b)", "relative_intensity": 19, "raman_active": true, "kinetic_energy": "O 87%", "motion": "stretches V–O"}, {"frequency_cm-1": 456, "symmetry": "B (⊥ b)", "relative_intensity": 6, "raman_active": true, "kinetic_energy": "O 99%", "motion": "stretches V–O and Nb–O"}, {"frequency_cm-1": 500, "symmetry": "B (⊥ b)", "relative_intensity": 34, "raman_active": true, "kinetic_energy": "O 92%", "motion": "stretches Nb–O"}, {"frequency_cm-1": 514, "symmetry": "A (∥ b)", "relative_intensity": 0, "raman_active": true, "kinetic_energy": "O 100%", "motion": "stretches Nb–O"}, {"frequency_cm-1": 553, "symmetry": "B (⊥ b)", "relative_intensity": 70, "raman_active": true, "kinetic_energy": "O 69%, V 17%", "motion": "stretches Nb–O"}, {"frequency_cm-1": 592, "symmetry": "B (⊥ b)", "relative_intensity": 2, "raman_active": true, "kinetic_energy": "O 94%", "motion": "stretches Nb–O and V–O"}, {"frequency_cm-1": 593, "symmetry": "A (∥ b)", "relative_intensity": 4, "raman_active": true, "kinetic_energy": "O 91%", "motion": "stretches Nb–O"}, {"frequency_cm-1": 674, "symmetry": "A (∥ b)", "relative_intensity": 0, "raman_active": true, "kinetic_energy": "O 100%", "motion": "stretches V–O"}, {"frequency_cm-1": 735, "symmetry": "A (∥ b)", "relative_intensity": 0, "raman_active": true, "kinetic_energy": "O 100%", "motion": "stretches Nb–O"}]}}, "ground_state": {"method": "r²SCAN+U", "program": "dft", "energy_above_hull_meV_per_atom": 61, "magnetic_order": "ferromagnetic", "kind_of_order_is_decided_in_this_method": false}, "notes_on_the_results": {"notes": ["The second strongest line, at 241 cm⁻¹, is 82% as strong as the strongest, so a small error could make them change places. No line or strength counts as a value, since the structure is unstable.", "The Born charges, as means over directions and each element's atoms, are 4.78 for La, 6.42 for Nb, 5.12 for V and −2.72 for O. A line's dipole needn't follow from the mean Born charges, since their principal values run from 4.09 to 7.67 for Nb, from 2.91 to 6.88 for V and from −4.27 to −1.01 for O.", "An imaginary frequency means that in r²SCAN+U the crystal would distort along that vibration. Moving the atoms along the vibration at 62i cm⁻¹ would lower the space group to P1.", "The remaining notes are on the crystal's structure and ground state.", "The magnetic order is undecided, since the lowest states are too close to rank with confidence.", "The gap depends on the order: in r²SCAN+U and on the same k-points, another state, with opposed spins and no net moment, has a gap that is 0.07 eV wider."]}, "run_times": {"this_property": ["r²SCAN+U finite-difference Γ-point phonons with their ground state (9 atoms, 192 k-points, spin-polarised): 6.2 min on 16 vCPUs (AMD EPYC).", "r²SCAN+U single point with Berry-phase polarisation, 28 runs (9 atoms, 448 k-points, spin-polarised): 20 to 89 s each on 16 vCPUs, summing to 21 min.", "HSE06 single point (9 atoms, 72 k-points, spin-polarised): 13 min on 16 vCPUs (AMD EPYC).", "HSE06 DFPT permittivity and Born charges with their ground state (9 atoms, 72 k-points, further k-points of its own for the field's response, spin-polarised): 3.6 min on 32 vCPUs (Intel Xeon).", "Together these used 13 vCPU-hours."]}}